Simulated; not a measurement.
{"formula": "Mn2MoSe4", "space_group": "P1", "property": "relaxed structure and formation energy", "method": {"name": "r²SCAN", "program": "dft", "known_error": "On magnetic metals in our tests, it missed measured formation enthalpies by 0.08 eV per atom and volumes by 2% on average. Its competing phases and elements may have used any of our builds. Put on one zero, their energies agreed within 0.13 meV per atom in nine of ten, but about one magnetic run in fifty ended in another state."}, "notes": ["A learned potential took the relaxation's first steps, and DFT finished it. No distortion of lower symmetry was looked for, except any that an order of spins or orbitals brings, so the crystal may be unstable against one.", "The hull is built from a list of measured and predicted phases of these elements, in the same method. Most of those were relaxed by a learned potential and then loosely by DFT, which in a few left the potential's cell as it was.", "In our tests the cohesive energies of 22 transition metals missed by 0.4 eV per atom on average, and a compound carries its elements' errors in proportion.", "The states at the Fermi level are averaged over about 0.1 eV.", "A label such as Mn1 counts that element's sites, in the structure's order.", "The formation energy is relative to antiferromagnetic δ-Mn (lower in r²SCAN than its usual form), bcc Mo and trigonal Se.", "Our list of phases has no other structure of this formula, so none was compared.", "Without a U, r²SCAN can turn an insulating sulfide or selenide with moments into a metal, as r²SCAN did GaV₄S₈ in our tests, though most such metals had no gap in HSE06 either.", "r²SCAN can give a metal moments that are too large, or that the real one lacks, and can choose the wrong order."], "caution": "Some of these results are doubtful; see the notes after them.", "structure": {"cell": {"a": 6.675, "b": 6.766, "c": 6.888, "alpha": 93.01, "beta": 93.03, "gamma": 92.7}, "sites": [["Mn", "1a", 0, 0, 0], ["Mn", "1a", 0.0477, 0.4019, 0.234], ["Mn", "1a", 0.2521, 0.0463, 0.3801], ["Mn", "1a", 0.9003, 0.1909, 0.5758], ["Mo", "1a", 0.6892, 0.1479, 0.2057], ["Mo", "1a", 0.8738, 0.8307, 0.3326], ["Se", "1a", 0.0825, 0.8837, 0.6508], ["Se", "1a", 0.1906, 0.7424, 0.1581], ["Se", "1a", 0.2212, 0.3732, 0.5507], ["Se", "1a", 0.3186, 0.2178, 0.0705], ["Se", "1a", 0.5927, 0.9778, 0.5221], ["Se", "1a", 0.6797, 0.816, 0.0087], ["Se", "1a", 0.7355, 0.4733, 0.4137], ["Se", "1a", 0.84, 0.3189, 0.9257]], "relaxed_in": "r²SCAN", "before_relaxation": {"source": "a guess, made by putting other elements into another crystal's structure, and relaxing or resizing it with learned potentials", "space_group": "P1", "cell": {"a": 6.77, "b": 6.797, "c": 6.867, "alpha": 93.45, "beta": 93.48, "gamma": 93.8}, "sites": [["Mn", "1a", 0, 0, 0], ["Mn", "1a", 0.0559, 0.4104, 0.2343], ["Mn", "1a", 0.2637, 0.0436, 0.3869], ["Mn", "1a", 0.9097, 0.1984, 0.5756], ["Mo", "1a", 0.7039, 0.1436, 0.204], ["Mo", "1a", 0.8821, 0.8445, 0.3304], ["Se", "1a", 0.0891, 0.8841, 0.6549], ["Se", "1a", 0.1941, 0.7455, 0.1576], ["Se", "1a", 0.2362, 0.3722, 0.5551], ["Se", "1a", 0.3282, 0.2139, 0.0748], ["Se", "1a", 0.6049, 0.9812, 0.5227], ["Se", "1a", 0.6829, 0.8144, 0.0062], ["Se", "1a", 0.742, 0.4756, 0.4132], ["Se", "1a", 0.8449, 0.3198, 0.9238]]}}, "values": {"formation_energy_eV_per_atom": -0.619, "energy_above_hull_meV_per_atom": 239, "cohesive_energy_eV_per_atom": 3.79, "band_gap_eV": 0.0, "states_at_fermi_level_per_eV_per_atom": 0.24, "unenhanced_sommerfeld_coefficient_mJ_per_K2_per_mol_of_atoms": 0.57, "density_g_per_cm3": 5.59, "volume_Å3_per_atom": 22.13, "magnetic_order": "antiferromagnetic", "kind_of_order_is_decided_in_this_method": true, "net_moment_μB_per_formula_unit": 0.0, "dimensions_of_bonding": 3, "is_polar": true, "nearest_neighbours_Å": {"Mn–Se": 2.43, "Mo–Se": 2.52}, "neighbours": {"Mn1 and Mn4": "5 Se at 2.43 to 2.59 Å, 2 Mo at 2.77 to 2.88 Å and 2 Mn at 2.95 to 3.08 Å", "Mn2": "5 Se at 2.44 to 2.54 Å, 2 Mo at 2.87 and 3.23 Å and 3 Mn (1 at 3.00, 1 at 3.01 and 1 at 3.08 Å)", "Mn3": "5 Se at 2.47 to 2.53 Å, 1 Mo at 2.85 Å and 3 Mn (1 at 2.95, 1 at 3.01 and 1 at 3.03 Å)", "Mo1": "5 Se at 2.53 to 2.67 Å, 1 Mo at 2.69 Å and 3 Mn (1 at 2.77, 1 at 2.84 and 1 at 2.87 Å)", "Mo2": "5 Se at 2.52 to 2.65 Å, 1 Mo at 2.69 Å and 4 Mn (3 at 2.77 to 2.88 and 1 at 3.23 Å)", "Se1, Se4 and Se8": "3 Mn at 2.50 to 2.59 Å and 1 Mo at 2.53 to 2.67 Å", "Se2": "3 Mn (1 at 2.47, 1 at 2.50 and 1 at 2.54 Å) and 1 Mo at 2.57 Å", "Se3": "3 Mn (2 at 2.44 and 1 at 2.47 Å)", "Se5": "2 Mn at 2.45 and 2.50 Å and 2 Mo at 2.55 and 2.61 Å", "Se6": "1 Mn at 2.43 Å and 2 Mo at 2.52 and 2.56 Å", "Se7": "2 Mn at 2.53 Å and 2 Mo at 2.56 and 2.65 Å"}, "lowest_mixture_of_other_formulas": [{"formula": "MnSe", "space_group": "F-43m", "share_of_atoms": 0.571, "formation_energy_eV_per_atom": -0.94, "structure_is_from": "the Materials Project"}, {"formula": "MoSe2", "space_group": "R3m", "share_of_atoms": 0.429, "formation_energy_eV_per_atom": -0.749, "structure_is_from": "the Materials Project"}], "energy_above_that_mixture_meV_per_atom": 239}, "notes_on_the_results": {"notes": ["Through their 5 Se, Mn1 and Mn4 each share edges with 3 Mn and 2 Mo, and corners with 2 Mn (Mn–Se–Mn 125 to 137°) and 2 Mo. Through their 5 Se, Mn2 and Mn3 each share edges with 3 Mn and 2 Mo, and corners with 3 Mn (Mn–Se–Mn 125 to 137°) and 1 Mo. Through its 5 Se, each Mo shares edges with 4 Mn and 1 Mo, and corners with 3 Mn and 1 Mo (Mo–Se–Mo 132°).", "Without a learned potential's first steps, DFT ends in a similar structure, which isn't clearly lower.", "The MnSe in the mixture lies 40 meV per atom below its usual form, which is in space group Fm-3m (COD 1541251).", "The relaxed crystal is itself among the listed phases, one built by analogy with a form of MoRe₂Se₄.", "Against the structure on which the magnetic orders were first compared, the lowest one's relaxation strains the crystal by up to 1.2% and shifts atoms by up to 0.07 Å.", "It has no gap, as the valence and conduction bands overlap, by at least 0.25 eV."]}, "run_times": {"relaxation_and_ground_state": ["The learned potential PET-OMat, first guess at the structure, which DFT may not use (14 atoms): 9 s on 4 vCPUs (AMD EPYC).", "r²SCAN single point (14 atoms, 36 k-points, spin-polarised): 4.0 min on 4 vCPUs (AMD EPYC).", "r²SCAN single point, 2 runs (14 atoms, spin-polarised): 49 s (36 k-points) and 94 s (150 k-points, light settings) on 16 vCPUs (AMD EPYC).", "r²SCAN relaxation, with its SCF unconverged (14 atoms, 150 k-points, spin-polarised, 3 steps): 22 min on 16 vCPUs (AMD EPYC).", "r²SCAN relaxation (14 atoms, 150 k-points, spin-polarised, 11 steps): 32 min on 32 vCPUs (AMD EPYC).", "r²SCAN relaxation, 12 runs (spin-polarised): from 36 s (14 atoms, 48 k-points, 6 steps) to 3.9 min (28 atoms, 64 k-points, 8 steps) on 16 vCPUs (AMD EPYC), summing to 23 min.", "r²SCAN single point, 93 runs (spin-polarised): from 30 s (14 atoms, 150 k-points, light settings) to 3.0 min (28 atoms, 90 k-points, light settings) on 16 vCPUs, summing to 93 min.", "r²SCAN single point with band energies, 3 runs (28 atoms, 160 k-points, spin-polarised): from 2.9 min (bands at 37 k-points) to 6.6 min (bands at 226 k-points) on 16 vCPUs (AMD EPYC), summing to 12 min.", "Together these used 58 vCPU-hours."]}}